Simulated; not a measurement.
{"formula": "Cr2TeO6", "space_group": "P4_2/mnm", "property": "surface energy and band edges", "of": {"face": "(0 0 1)", "termination": "CrO2, with TeO2 at 1.48 Å beneath it as cut"}, "method": {"name": "r²SCAN+U (U = 1 eV on Cr) on a slab, with HSE06 for the band edges that are marked so", "program": "dft", "known_error": "Magnets with a gap are untested, and on ten faces of other crystals ionisation energies were on average 0.8 eV too low in r²SCAN and 0.4 eV off in HSE06, and up to 1.7 and 1.1 too low. No slab in those tests had a U."}, "notes": ["The slab was started in the crystal's magnetic order, and no other was tried at the face.", "The band edges are the crystal's own, and leave out the face's states in the gap.", "The moments are sizes, for each element's outermost atoms, however deep those lie. Each is within a sphere whose radius is about 0.4 of its atom's shortest bond, so a change in that bond at the face changes the value by that alone.", "The cut breaks 19.2 Cr–O (1.99 Å) bonds per nm², for the two new faces together.", "With a U, the d or f electrons at a face may have several states, and no other was sought.", "The slab is bare and stoichiometric. A learned potential (PET-OMat) chose its cut and starting positions, from which r²SCAN+U relaxed it, with its middle held. A reconstruction may have been missed.", "The values leave out spin–orbit coupling.", "The remaining notes are on the crystal's structure and ground state.", "In our tests on oxides, the gap in r²SCAN with a U missed measured ones by 0.5 eV on average, and was about as often too wide as too narrow.", "r²SCAN+U can choose the wrong magnetic order, or give one to a crystal that really has none."], "values": {"surface_energy_J_per_m2": 1.93, "ionisation_energy_eV": 5.4, "electron_affinity_eV": 3.25, "ionisation_energy_hse06_eV": 6.26, "electron_affinity_hse06_eV": 2.76, "gap_at_face_eV": 1.83, "empty_surface_states_below_conduction_bottom_eV": 0.32, "tensile_surface_stress_averaged_over_directions_N_per_m": 0.4, "outer_atoms_move_out_from_slab_middle_A": {"O": -0.02, "Cr": -0.2}, "moment_within_spheres_of_topmost_atoms_μB": {"Cr": 2.29}, "their_moment_within_spheres_in_the_crystal_μB": {"Cr": 2.4}}, "structure": {"cell": {"a": 4.561, "c": 9.029}, "sites": [["Cr", "4e", 0, 0, 0.335], ["Te", "2a", 0, 0, 0], ["O", "4f", 0.3002, 0.3002, 0], ["O", "8j", 0.3075, 0.3075, 0.3367]], "relaxed_in": "r²SCAN+U (U = 1 eV on Cr)", "starting_structure": "a measured one from the Crystallography Open Database", "slab": {"atoms": 54, "thickness_A": 27.1, "surface_cell": {"a": 4.56, "b": 4.56, "gamma": 90.0}}}, "ground_state": {"method": "r²SCAN+U", "program": "dft", "energy_above_hull_meV_per_atom": 0, "magnetic_order": "antiferromagnetic"}, "notes_on_the_results": {"notes": ["Another cut of this face gives 1.77 J/m²."]}, "run_times": {"this_property": ["The learned potential PET-OMat, first guess at the structure, which DFT may not use (18 atoms): 8 s on 4 vCPUs (AMD EPYC).", "The learned potential PET-OMat, screening and relaxations of candidate slabs, 4 runs: from 67 s (at most 96 atoms, 1 face) to 4.5 min (at most 96 atoms, 10 faces) on 16 vCPUs, summing to 9.2 min.", "r²SCAN+U relaxation in a fixed cell (72 atoms, 6 k-points, spin-polarised, cell with vacuum, 7 steps): 65 s on 16 vCPUs (AMD EPYC).", "r²SCAN+U relaxation in a fixed cell (54 atoms, 8 k-points, spin-polarised, cell with vacuum, 6 steps): 6.1 min on 4 vCPUs (Intel Xeon Platinum 8488C).", "r²SCAN+U single point (72 atoms, 20 k-points, spin-polarised, cell with vacuum): 84 s on 16 vCPUs (AMD EPYC).", "r²SCAN+U single point, 3 runs (spin-polarised): from 26 s (18 atoms, 90 k-points) to 1.8 min (18 atoms, 220 k-points) on 4 vCPUs (Intel Xeon), summing to 3.4 min.", "r²SCAN+U single point (54 atoms, 15 k-points, spin-polarised, cell with vacuum): 5 s on one H100 GPU.", "r²SCAN+U relaxation in a fixed cell, 6 runs (spin-polarised, cell with vacuum): from 27 s (54 atoms, 16 k-points, 4 steps) to 4.5 min (108 atoms, 12 k-points, 7 steps) on 16 vCPUs, summing to 15 min.", "r²SCAN+U single point, 9 runs (spin-polarised, cell with vacuum): from 19 s (54 atoms, 6 k-points) to 3.3 min (108 atoms, 15 k-points) on 16 vCPUs, summing to 13 min.", "r²SCAN+U single point, 2 runs (spin-polarised): 22 s (18 atoms, 75 k-points) and 40 s (36 atoms, 9 k-points, cell with vacuum) on 4 vCPUs (Intel Xeon).", "r²SCAN+U single point with band energies, 4 runs (spin-polarised, cell with vacuum): from 43 s (54 atoms, 25 k-points, bands at 24 k-points) to 13 min (108 atoms, 20 k-points, bands at 14 k-points) on 16 vCPUs, summing to 23 min.", "r²SCAN+U single point with band energies (18 atoms, 75 k-points, bands at 1 k-point, spin-polarised): 28 s on 4 vCPUs (Intel Xeon).", "HSE06 single point with band energies (18 atoms, 75 k-points, bands at 3 k-points, spin-polarised): 35 s on 16 vCPUs (AMD EPYC).", "HSE06 single point, 4 runs (spin-polarised, cell with vacuum): from 1.8 min (36 atoms, 9 k-points) to 11 min (72 atoms, 6 k-points) on 16 vCPUs (Intel Xeon), summing to 27 min.", "Together these used 25 vCPU-hours and 5 s of an H100.", "These runs were for 4 cuts of its faces together."]}}